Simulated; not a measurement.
{"formula": "BaBeP2O7", "space_group": "P-1", "property": "relaxed structure and formation energy", "method": {"name": "r²SCAN", "program": "dft", "known_error": "On oxides and halides in our tests, it missed measured formation enthalpies by 0.07 eV per atom and volumes by 1% on average. Its competing phases and elements may have used any of our builds. Put on one zero, their energies agreed within 0.13 meV per atom in nine of ten, but about one magnetic run in fifty ended in another state."}, "notes": ["A learned potential took the relaxation's first steps, and DFT finished it. No distortion of lower symmetry was looked for, except any that an order of spins or orbitals brings, so the crystal may be unstable against one.", "The hull is built from a list of measured and predicted phases of these elements, in the same method. Most of those were relaxed by a learned potential and then loosely by DFT, which in a few left the potential's cell as it was.", "A label such as P1 counts that element's sites, in the structure's order.", "The formation energy is relative to bcc Ba, hcp Be, black P (measured enthalpies usually start from red P or else from white P, which lies higher) and O₂ molecules.", "Our list of phases has no other structure of this formula, so none was compared.", "The gap in r²SCAN is typically 20 to 30% too narrow, by our tests."], "values": {"formation_energy_eV_per_atom": -2.848, "energy_above_hull_meV_per_atom": 1, "cohesive_energy_eV_per_atom": 5.8, "band_gap_eV": 6.61, "gap_is_direct": true, "least_direct_gap_eV": 6.61, "density_g_per_cm3": 3.88, "volume_Å3_per_atom": 12.45, "magnetic_order": "none", "dimensions_of_bonding": 3, "is_polar": false, "nearest_neighbours_Å": {"P–O": 1.49, "Be–O": 1.61, "Ba–O": 2.72}, "neighbours": {"Ba": "11 O at 2.72 to 3.15 Å [1 more O at 3.51 Å]", "Be": "4 O (2 at 1.61, 1 at 1.64 and 1 at 1.66 Å) [BeO₄ tetrahedron, angles 103 to 117°]", "P1 and P2": "4 O at 1.49 to 1.61 Å", "O1 and O7": "1 P at 1.53 Å, 1 Be at 1.64 to 1.66 Å and 2 Ba at 2.96 to 3.15 Å", "O2 and O6": "1 P at 1.53 Å, 1 Be at 1.61 Å and 1 Ba at 2.78 to 3.01 Å", "O3": "2 P at 1.59 and 1.61 Å (125° apart)", "O4": "1 P at 1.50 Å and 3 Ba (1 at 2.81, 1 at 2.84 and 1 at 2.87 Å)", "O5": "1 P at 1.49 Å and 2 Ba at 2.72 and 3.04 Å"}, "shortest_distances_of_other_pairs_Å": {"Ba–P": 3.39, "Ba–Be": 3.55, "Be–Be": 3.67, "Ba–Ba": 3.97}, "lowest_mixture_of_other_formulas": [{"formula": "BaBe2(PO4)2", "space_group": "P-3m1", "share_of_atoms": 0.591, "formation_energy_eV_per_atom": -2.925, "structure_is_from": "the Materials Project"}, {"formula": "BaP2O6", "space_group": "P2_1/c", "share_of_atoms": 0.409, "formation_energy_eV_per_atom": -2.737, "structure_is_from": "the Materials Project"}], "energy_above_that_mixture_meV_per_atom": 1}, "structure": {"cell": {"a": 5.129, "b": 7.372, "c": 7.504, "alpha": 102.4, "beta": 94.95, "gamma": 95.78}, "sites": [["Ba", "2i", 0.2274, 0.279, 0.4219], ["Be", "2i", 0.2683, 0.0722, 0.8358], ["P", "2i", 0.2354, 0.7779, 0.27], ["P", "2i", 0.3494, 0.7067, 0.8995], ["O", "2i", 0.0065, 0.1157, 0.7183], ["O", "2i", 0.192, 0.8583, 0.8492], ["O", "2i", 0.2191, 0.6471, 0.0695], ["O", "2i", 0.2388, 0.6579, 0.4088], ["O", "2i", 0.3254, 0.5381, 0.7458], ["O", "2i", 0.364, 0.2118, 0.0323], ["O", "2i", 0.487, 0.9165, 0.2948]], "relaxed_in": "r²SCAN", "before_relaxation": {"source": "a guess, made by putting other elements into another crystal's structure, and relaxing or resizing it with learned potentials", "space_group": "P-1", "cell": {"a": 5.127, "b": 7.413, "c": 7.519, "alpha": 102.74, "beta": 95.07, "gamma": 95.4}, "sites": [["Ba", "2i", 0.2304, 0.2777, 0.4257], ["Be", "2i", 0.2719, 0.0733, 0.836], ["P", "2i", 0.2319, 0.7744, 0.2655], ["P", "2i", 0.3491, 0.709, 0.8955], ["O", "2i", 0.0127, 0.1218, 0.721], ["O", "2i", 0.191, 0.8599, 0.8449], ["O", "2i", 0.2179, 0.6473, 0.0633], ["O", "2i", 0.2385, 0.654, 0.4023], ["O", "2i", 0.328, 0.5416, 0.741], ["O", "2i", 0.3654, 0.209, 0.0346], ["O", "2i", 0.4814, 0.9145, 0.2925]]}}, "notes_on_the_results": {"notes": ["Through its 11 O, Ba shares a face with 1 Ba, edges with 3 Ba, 2 Be and 4 P, and corners with 2 Ba, 2 Be and 3 P. Through its 4 O, Be shares edges with 2 Ba, and corners with 2 Ba and 4 P. Through its 4 O, P1 shares edges with 3 Ba, and corners with 1 Ba, 2 Be and 1 P (P–O–P 125°). Through its 4 O, P2 shares an edge with 1 Ba, and corners with 2 Ba, 2 Be and 1 P (P–O–P 125°).", "The relaxed crystal is itself among the listed phases, one built by analogy with a form of BaZnP₂O₇.", "No moments survive from a start with parallel spins.", "The band gap is direct, at Γ."]}, "run_times": {"relaxation_and_ground_state": ["The learned potential PET-MAD, first guess at the structure, which DFT may not use (22 atoms): 11 s on 4 vCPUs (Intel Xeon).", "r²SCAN single point, 2 runs (22 atoms): 7 s (36 k-points, spin-polarised) and 11 s (144 k-points) on 16 vCPUs (AMD EPYC).", "r²SCAN relaxation (22 atoms, 36 k-points, 5 steps): 8 s on 16 vCPUs (AMD EPYC).", "r²SCAN single point with band energies (22 atoms, 36 k-points, bands at 149 k-points): 14 s on 16 vCPUs (AMD EPYC).", "r²SCAN single point with band energies (22 atoms, 36 k-points, bands at 7 k-points): 13 s on 4 vCPUs (AMD EPYC).", "Together these used 12 vCPU-minutes."]}}